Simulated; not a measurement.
{"step": "Al(CH3)3Br* → Al(CH3)3* + Br*", "face": "γ-TiAl(110)", "about": "Part of a network of reactions for the thermal atomic layer deposition of TiAl on itself. The slab was cut from the crystal at rev-vdW-DF2's lattice (a = 2.808, c = 4.064 Å), and is 8.4 Å thick, with its lowest 57% of atoms held and Al outermost. Its indices are those of the usual four-atom cell, whose a is √2 times that one. In rev-vdW-DF2 it had the lowest surface energy, by only 1 to 3%, of 8 endings of 5 low-index faces that aren't polar, each in its smallest cell, at chemical potentials midway between those of the film's equilibria with its two neighbouring solids. In rev-vdW-DF2's tests of this slab with Cl, CO and an adatom, a finer k-mesh than the energies' moved an energy of adsorption by up to 0.02 eV (1.3%), a wider cell (where the site was the same) by 0.02 eV (1.4%), and more held layers by 0.09 eV (6.0%), where the percentages are of those energies' mean size. The film is taken to be this form of the crystal, though it may grow in another, or be amorphous. The clean slab has no moment in rev-vdW-DF2, but r²SCAN+rVV10 has a magnetic state that is 5 meV an atom lower, which isn't used.", "method": "Plane-wave PAW DFT in our DFT code. rev-vdW-DF2 made the structures and vibrations, from starts that learned potentials proposed, and r²SCAN+rVV10, optB88-vdW and RPBE are single points on those structures. optB88-vdW is close kin to rev-vdW-DF2, so their agreement shows little, and RPBE has no dispersion, so it binds large fragments too weakly. A star marks what is adsorbed. Each fragment is alone in its cell on a clean face, where a film that grows is crowded and rough. Energies are electronic, with no zero-point energy unless they say so. The slab is Al48Ti36, with its lowest 48 atoms held, in a cell of 1.37 nm² by 27.5 Å, with a dipole correction. Its k-mesh is 2×2 shifted for structures and 3×3 for energies, which are extrapolated from a Gaussian smearing of 0.2 eV. Each energy had a search for lower electronic states. rev-vdW-DF2's also tested for a magnet, and the other methods have spin only where it found one. Wavenumbers are with the slab held still, so by the reduced mass the stretch of a bond to one of its atoms is too low, by up to about half where that atom is much the lighter. Reactants and products are each at their lowest found, and apart, from runs that aren't among those timed here. For a metal complex that any cycle doses, a whole silane, H2, O2, O3 and N2O, that is only among the forms in which it lands from the gas. Atoms count as bonded within 1.22 times the sum of their covalent radii plus 0.1 Å, and hollows of different stacking aren't told apart.", "search": "The learned potential PET-MAD began 18 scans and 40 guesses with the bonds half made, and refined the lowest, which it also tried at 24 other places. Another learned potential climbed from 32 copies of the lowest tops. DFT tried 2 of the lowest paths, and a lower one may exist. Moves between sites and conformers are taken to be faster than the step. One calculator jumped between all these structures, which is the likely cause of any warning on its trajectory's energy.", "known_errors": ["Against 15 barriers of small molecules on Ru, Rh, Ir and NiAl, derived from measurements (three are those of functionals that match molecular beams, one of them RPBE), the mean absolute error was 0.41 eV (46% of the mean size) in rev-vdW-DF2, 0.50 (55%) in r²SCAN+rVV10, 0.35 (39%) in optB88-vdW and 0.16 (18%) in RPBE. On average rev-vdW-DF2 put the 7 from the gas 0.56 eV (77%) too low, the 5 splittings on the surface 0.29 eV (31%) too low and the 3 recombinations 0.28 eV (22%) too high. In rev-vdW-DF2, 29 differences between them of over 0.2 eV (0.87 on average) were 58% off, and 86% had the right sign. So rev-vdW-DF2 missed our pass mark (0.2 eV and 25%, with differences under 50% off and 85% right in sign). RPBE met it. Trends between faces are barely tested. No measured case had a halogen, a precursor or a large ligand, or was on Mo or a silicide.", "In all 26 whole reactions that were checked against tabulated enthalpies (of metal halides, carbonyls and RuO₄), all four methods put the way from the gaseous precursor to the film too far uphill, by a mean 1.6 to 1.9 eV a molecule (47% to 57% of the mean size). Their spread doesn't show this error, and how it's shared among the steps is unknown.", "A random 162 steps were searched again on PET-MAD alone, about three times as hard and from another seed. In rev-vdW-DF2 its top was over 0.1 eV lower (about 14% of a typical barrier) in 24, and that much higher in 11. Only 10 of the lower ones were converged saddles that lead to the products, and those were at most 0.5 eV lower.", "As a test of the program alone, VASP made r²SCAN+rVV10 single points on the same structures for 1099 steps of smaller fragments without spin. Its barriers differed from our DFT code's by a mean 0.004 eV (0.6% of their mean size), and by at most 0.03."], "outcome": "On the lowest proposed path DFT couldn't converge this step's saddle, so the barrier is only an estimate, which may be too high or too low. The top is no stationary point: DFT relaxed it with its reacting coordinates held where PET-MAD's path was highest, and with springs on any other bond within the adsorbate that was about to part. Its distances from the slab were held too, as a first relaxation slid away from that point or was otherwise unsound. ", "reaction_energy_eV": {"rev-vdW-DF2": -0.28, "r²SCAN+rVV10": -0.41, "optB88-vdW": -0.15, "RPBE": -0.02, "range": "0.39 eV, 181% of their mean size (0.26 eV without RPBE)", "signs": "too near zero to tell"}, "in_rev-vdW-DF2": {"apart": {"Al(CH3)3Br*": "Br to 1 Al; C to 1 Al", "Al(CH3)3*": "Al to 4 Al and 1 Ti; C to 1 Al (×2)", "Br*": "Br to 2 Al"}, "at_the_top": {"bonds_to_the_slab_Å": {"Br2–Al(s)": [2.57, 2.57]}, "own_bonds_Å": {"Al1–C3": 1.97, "Al1–C7": 1.97, "Al1–C11": 1.96}, "bader_charge_e": -0.88, "bader_charges_e": {"Al1": 2.25, "Br2": -0.82, "C3": -0.74, "C7": -0.72, "C11": -0.73}, "work_function_eV": {"clean": 4.29, "with_it": 4.29}, "largest_move_of_a_slab_atom_Å": 0.08, "wavenumbers_cm-1": "37i 26i 15 35 46 61 82 86 118 128 140 146 164 170 186 500 510 546 571 623 633 676 725 735 1153 1163 1186 1376 1386 1389 1399 1400 1406 2895 2895 2920 2953 2964 2978 2988 2989 3020", "structure_Å": "Al1 0.00 0.00 3.78; Br2 1.40 -3.37 2.18; C3 1.08 1.55 3.21; H4 0.54 2.23 2.53; H5 1.36 2.13 4.11; H6 2.04 1.27 2.74; C7 -1.91 -0.12 3.30; H8 -2.27 0.76 2.74; H9 -2.09 -1.02 2.68; H10 -2.55 -0.23 4.19; C11 0.78 -1.27 5.05; H12 0.66 -0.87 6.08; H13 1.86 -1.41 4.90; H14 0.30 -2.25 5.03; Al(s) 1.43 -4.83 0.06; Al(s) 1.43 -1.94 0.05"}}, "run_times": ["a search for a fragment's poses with the learned potential PET-MAD (98 atoms): 1,285 s on 16 vCPUs (Intel Xeon).", "a search for a step's saddles with the learned potential PET-MAD (98 atoms): 1,780 s on 16 vCPUs (AMD EPYC).", "rev-vdW-DF2 search for a saddle and its ends in our DFT code, with the learned potential PET-MAD choosing the steps, 2 runs (98 atoms): 349 to 1,551 s each on 16 vCPUs (AMD EPYC, Intel Xeon).", "rev-vdW-DF2 relaxation of a slab in our DFT code (84 atoms): 24 s on 16 vCPUs (AMD EPYC).", "rev-vdW-DF2 single point on a slab in our DFT code, with a search for lower electronic states, 3 runs (84 to 98 atoms): 22 to 497 s each on 16 vCPUs (AMD EPYC, Intel Xeon).", "r²SCAN+rVV10 single point on a slab in our DFT code, with a search for lower electronic states, 2 runs (84 to 98 atoms): 122 to 226 s each on 16 vCPUs (AMD EPYC, Intel Xeon).", "optB88-vdW single point on a slab in our DFT code, with a search for lower electronic states, 2 runs (84 to 98 atoms): 37 to 253 s each on 16 vCPUs (AMD EPYC, Intel Xeon).", "RPBE single point on a slab in our DFT code, with a search for lower electronic states, 2 runs (84 to 98 atoms): 27 to 39 s each on 16 vCPUs (AMD EPYC).", "searches for saddles and their ends with a learned potential, and not DFT (98 atoms): 19 s on one shared H100.", "rev-vdW-DF2 relaxation of a held top in our DFT code, with the learned potential PET-MAD choosing the steps (98 atoms): 126 s on 16 vCPUs (AMD EPYC).", "rev-vdW-DF2 force constants of an adsorbate by finite differences in our DFT code, 3 runs (98 atoms): 347 to 456 s each on 16 vCPUs (AMD EPYC)."]}